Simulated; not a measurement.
{"series": "Core levels after adsorption of the chlorosilanes on bare NiAl(110)", "what_changes": "the number of Cl", "about": "These values are gathered from the members' own records, and the series may have further members that aren't given here. A pair of members is compared in the methods that have both. The methods disagree on it if two put it in opposite orders, each by more than any stated margin, and it's otherwise too close to tell if one is within that margin. Signs are counted likewise. A percentage is null where the mean size is within the margin. Agreement between methods doesn't show that they're right.", "quantities": [{"quantity": "Si 2p3/2 binding energy from the Fermi level, in eV", "methods_and_checks": ["Plane-wave PAW DFT in VASP 6.6.1, as the difference of total energies with and without a core hole, corrected on a surface for the hole's periodic images. Each functional takes the same structure, which r²SCAN+rVV10 in our DFT code relaxed, mostly from a learned potential's proposal. Each element's binding energies are tied to one measured line, so the functionals' agreement on their size shows little, and it's their changes between members that test them. The runs have a frozen core, and on our test molecules r²SCAN's 2p shifts of Al, Si, P and S were on average 6 to 7% larger than all-electron PySCF's, by up to 0.6 eV, and some metals' were off by as large a share or more. A small shift whose initial- and final-state parts nearly cancel can be off by a larger one. A member with unlike atoms of an element gives the sort that its note names. Unless the quantity names an element, that atom can be of another element from one member to the next, as the one that binds comes first. Outside metals each face has its own zero, its vacuum level, so a change of binding energy between faces includes that of their potentials, and spectra wouldn't show it as it stands. Members can differ in their site and coverage, and their own records have the known errors."], "members": [{"member": "SiH4", "note": "2p3/2 of Si in SiH4, bonded to 4 H, and to 2 Ni of the surface; its own record has a doubt; its sort is unchecked against measurements", "r²SCAN": 100.16, "RPBE": 100.19, "PBEsol": 100.19}, {"member": "SiH3Cl", "note": "2p3/2 of Si in SiH3Cl, bonded to 3 H and Cl, and to 2 Ni of the surface; its own record has a doubt; its sort is unchecked against measurements", "r²SCAN": 100.77, "RPBE": 100.76, "PBEsol": 100.77}, {"member": "SiH2Cl2", "note": "2p3/2 of Si in SiH2Cl2, bonded to 2 H and 2 Cl, and to 2 Ni of the surface; its own record has a doubt; its sort is unchecked against measurements", "r²SCAN": 101.46, "RPBE": 101.4, "PBEsol": 101.41}], "agreement": {"margin": 0.1, "all methods": {"on_each_member's_sign": {"agree": 3, "disagree": 0}, "on_each_pair's_order": {"agree": 3, "disagree": 0}}, "RPBE against r²SCAN": {"on_each_member's_sign": {"agree": 3, "disagree": 0}, "on_each_pair's_order": {"agree": 3, "disagree": 0}, "mean_difference": -0.0133, "mean_absolute_difference_as_percent_of_the_mean_size": 0.0, "mean_absolute_difference_in_changes_between_members_as_percent_of_their_mean_size": 6.9}, "PBEsol against r²SCAN": {"on_each_member's_sign": {"agree": 3, "disagree": 0}, "on_each_pair's_order": {"agree": 3, "disagree": 0}, "mean_difference": -0.00667, "mean_absolute_difference_as_percent_of_the_mean_size": 0.0, "mean_absolute_difference_in_changes_between_members_as_percent_of_their_mean_size": 6.2}}}, {"quantity": "shift of the named atom's line from the free molecule's, in eV", "methods_and_checks": ["Plane-wave PAW DFT in VASP 6.6.1, as the difference of total energies with and without a core hole, corrected on a surface for the hole's periodic images. Each functional takes the same structure, which r²SCAN+rVV10 in our DFT code relaxed, mostly from a learned potential's proposal. Each element's binding energies are tied to one measured line, so the functionals' agreement on their size shows little, and it's their changes between members that test them. The runs have a frozen core, and on our test molecules r²SCAN's 2p shifts of Al, Si, P and S were on average 6 to 7% larger than all-electron PySCF's, by up to 0.6 eV, and some metals' were off by as large a share or more. A small shift whose initial- and final-state parts nearly cancel can be off by a larger one. A member with unlike atoms of an element gives the sort that its note names. Unless the quantity names an element, that atom can be of another element from one member to the next, as the one that binds comes first. Outside metals each face has its own zero, its vacuum level, so a change of binding energy between faces includes that of their potentials, and spectra wouldn't show it as it stands. Members can differ in their site and coverage, and their own records have the known errors."], "members": [{"member": "SiH4", "note": "2p3/2 of Si in SiH4, bonded to 4 H, and to 2 Ni of the surface; counted from free SiH4's Si bonded to 4 H; its own record has a doubt; its sort is unchecked against measurements", "r²SCAN": -2.12, "RPBE": -2.3, "PBEsol": -2.1}, {"member": "SiH3Cl", "note": "2p3/2 of Si in SiH3Cl, bonded to 3 H and Cl, and to 2 Ni of the surface; counted from free SiH3Cl's Si bonded to 3 H and Cl; its own record has a doubt; its sort is unchecked against measurements", "r²SCAN": -2.45, "RPBE": -2.59, "PBEsol": -2.42}, {"member": "SiH2Cl2", "note": "2p3/2 of Si in SiH2Cl2, bonded to 2 H and 2 Cl, and to 2 Ni of the surface; counted from free SiH2Cl2's Si bonded to 2 H and 2 Cl; its own record has a doubt; its sort is unchecked against measurements", "r²SCAN": -2.57, "RPBE": -2.67, "PBEsol": -2.52}], "agreement": {"margin": 0.1, "all methods": {"on_each_member's_sign": {"agree": 3, "disagree": 0}, "on_each_pair's_order": {"agree": 2, "disagree": 0, "too_close_to_tell": 1}}, "RPBE against r²SCAN": {"on_each_member's_sign": {"agree": 3, "disagree": 0}, "on_each_pair's_order": {"agree": 2, "disagree": 0, "too_close_to_tell": 1}, "mean_difference": -0.14, "mean_absolute_difference_as_percent_of_the_mean_size": 5.9, "mean_absolute_difference_in_changes_between_members_as_percent_of_their_mean_size": 17.8}, "PBEsol against r²SCAN": {"on_each_member's_sign": {"agree": 3, "disagree": 0}, "on_each_pair's_order": {"agree": 2, "disagree": 0, "too_close_to_tell": 1}, "mean_difference": 0.0333, "mean_absolute_difference_as_percent_of_the_mean_size": 1.4, "mean_absolute_difference_in_changes_between_members_as_percent_of_their_mean_size": 6.7}}}, {"quantity": "shift from the substrate's own line, of a surface atom that the species has changed, in eV", "methods_and_checks": ["Plane-wave PAW DFT in VASP 6.6.1, as the difference of total energies with and without a core hole, corrected on a surface for the hole's periodic images. Each functional takes the same structure, which r²SCAN+rVV10 in our DFT code relaxed, mostly from a learned potential's proposal. Each element's binding energies are tied to one measured line, so the functionals' agreement on their size shows little, and it's their changes between members that test them. The runs have a frozen core, and on our test molecules r²SCAN's 2p shifts of Al, Si, P and S were on average 6 to 7% larger than all-electron PySCF's, by up to 0.6 eV, and some metals' were off by as large a share or more. A small shift whose initial- and final-state parts nearly cancel can be off by a larger one. A member with unlike atoms of an element gives the sort that its note names. Unless the quantity names an element, that atom can be of another element from one member to the next, as the one that binds comes first. Outside metals each face has its own zero, its vacuum level, so a change of binding energy between faces includes that of their potentials, and spectra wouldn't show it as it stands. Members can differ in their site and coverage, and their own records have the known errors."], "members": [{"member": "SiH4", "note": "2p3/2 of surface Ni bonded to H, 6 Al and 4 Ni, and to Si of the species; its own record has a doubt; its sort is unchecked against measurements", "r²SCAN": 0.51, "RPBE": 0.47, "PBEsol": 0.46}, {"member": "SiH3Cl", "note": "2p3/2 of surface Ni bonded to H, 6 Al and 4 Ni, and to Si of the species; its own record has a doubt; its sort is unchecked against measurements", "r²SCAN": 0.54, "RPBE": 0.49, "PBEsol": 0.48}, {"member": "SiH2Cl2", "note": "2p3/2 of surface Ni bonded to H, 6 Al and 4 Ni, and to Si of the species; its own record has a doubt; its sort is unchecked against measurements", "r²SCAN": 0.56, "RPBE": 0.52, "PBEsol": 0.5}], "agreement": {"margin": 0.1, "all methods": {"on_each_member's_sign": {"agree": 3, "disagree": 0}, "on_each_pair's_order": {"agree": 0, "disagree": 0, "too_close_to_tell": 3}}, "RPBE against r²SCAN": {"on_each_member's_sign": {"agree": 3, "disagree": 0}, "on_each_pair's_order": {"agree": 0, "disagree": 0, "too_close_to_tell": 3}, "mean_difference": -0.0433, "mean_absolute_difference_as_percent_of_the_mean_size": 8.1, "mean_absolute_difference_in_changes_between_members_as_percent_of_their_mean_size": null}, "PBEsol against r²SCAN": {"on_each_member's_sign": {"agree": 3, "disagree": 0}, "on_each_pair's_order": {"agree": 0, "disagree": 0, "too_close_to_tell": 3}, "mean_difference": -0.0567, "mean_absolute_difference_as_percent_of_the_mean_size": 10.6, "mean_absolute_difference_in_changes_between_members_as_percent_of_their_mean_size": null}}}, {"quantity": "Cl 2p3/2 binding energy from the Fermi level, in eV", "methods_and_checks": ["Plane-wave PAW DFT in VASP 6.6.1, as the difference of total energies with and without a core hole, corrected on a surface for the hole's periodic images. Each functional takes the same structure, which r²SCAN+rVV10 in our DFT code relaxed, mostly from a learned potential's proposal. Each element's binding energies are tied to one measured line, so the functionals' agreement on their size shows little, and it's their changes between members that test them. The runs have a frozen core, and on our test molecules r²SCAN's 2p shifts of Al, Si, P and S were on average 6 to 7% larger than all-electron PySCF's, by up to 0.6 eV, and some metals' were off by as large a share or more. A small shift whose initial- and final-state parts nearly cancel can be off by a larger one. A member with unlike atoms of an element gives the sort that its note names. Unless the quantity names an element, that atom can be of another element from one member to the next, as the one that binds comes first. Outside metals each face has its own zero, its vacuum level, so a change of binding energy between faces includes that of their potentials, and spectra wouldn't show it as it stands. Members can differ in their site and coverage, and their own records have the known errors."], "members": [{"member": "SiH3Cl", "note": "2p3/2 of Cl in SiH3Cl, bonded to Si; its own record has a doubt; its sort is unchecked against measurements", "r²SCAN": 199.03, "RPBE": 199.04, "PBEsol": 199.05}, {"member": "SiH2Cl2", "note": "2p3/2 of Cl in SiH2Cl2, bonded to Si; its own record has a doubt; its sort is unchecked against measurements", "r²SCAN": 199.19, "RPBE": 199.2, "PBEsol": 199.2}], "agreement": {"margin": 0.1, "all methods": {"on_each_member's_sign": {"agree": 2, "disagree": 0}, "on_each_pair's_order": {"agree": 1, "disagree": 0}}, "RPBE against r²SCAN": {"on_each_member's_sign": {"agree": 2, "disagree": 0}, "on_each_pair's_order": {"agree": 1, "disagree": 0}, "mean_difference": 0.01, "mean_absolute_difference_as_percent_of_the_mean_size": 0.0, "mean_absolute_difference_in_changes_between_members_as_percent_of_their_mean_size": 0.0}, "PBEsol against r²SCAN": {"on_each_member's_sign": {"agree": 2, "disagree": 0}, "on_each_pair's_order": {"agree": 1, "disagree": 0}, "mean_difference": 0.015, "mean_absolute_difference_as_percent_of_the_mean_size": 0.0, "mean_absolute_difference_in_changes_between_members_as_percent_of_their_mean_size": 6.3}}}]}